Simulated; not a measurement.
{"formula": "Sc14HfNb", "space_group": "Amm2", "property": "plasma frequency and Fermi velocity", "method": {"name": "r²SCAN", "program": "The DFT code and BoltzTraP2 26.3.1", "known_error": "In our tests on 28 metals, its plasma frequencies missed the measured ones by 13% in the median and were mostly too high, most of all in the magnets Fe and FeSn, at 1.7 and 2.6 times the measured."}, "notes": ["BoltzTraP2 interpolated the bands from 4617 irreducible k-points. The sums over the Fermi surface are at 300 K, without spin–orbit coupling. The plasma frequency is Drude's, unscreened. All electrons are taken to have one mean free path λ, which isn't calculated. Correlations that make electrons heavier are left out.", "These are the figures of the magnetic order that is given, and can change much with that order.", "The remaining notes are on the crystal's structure and ground state.", "r²SCAN can give a metal moments that are too large, or that the real one lacks, and can choose the wrong order."], "structure": {"cell": {"a": 10.481, "b": 6.487, "c": 11.361}, "sites": [["Sc", "2a", 0, 0, 0], ["Sc", "2a", 0, 0, 0.4993], ["Sc", "4c", 0.2555, 0, 0.6686], ["Sc", "4c", 0.2591, 0, 0.1701], ["Sc", "4d", 0, 0.2491, 0.2507], ["Sc", "4e", 0.5, 0.2498, 0.5793], ["Sc", "8f", 0.2607, 0.2479, 0.4128], ["Hf", "2b", 0.5, 0, 0.8296], ["Nb", "2b", 0.5, 0, 0.3301]], "relaxed_in": "r²SCAN", "starting_structure": "a calculated one from the Alexandria database"}, "values": {"plasma_frequency_eV": 1.81, "rms_fermi_velocity_1e5_m_per_s": 1.7, "resistivity_times_mean_free_path_1e-16_ohm_m2": 28.1, "lowest_plasma_frequency_eV": 1.43, "highest_plasma_frequency_eV": 2.16, "resistivity_times_mean_free_path_along_best_axis_1e-16_ohm_m2": 21.3, "resistivity_times_mean_free_path_along_worst_axis_1e-16_ohm_m2": 38.2, "spin_polarisation_of_current_percent": 27}, "ground_state": {"method": "r²SCAN", "program": "dft", "energy_above_hull_meV_per_atom": 70, "magnetic_order": "ferrimagnetic"}, "notes_on_the_results": {"notes": ["The plasma frequency is 2.16 eV along b, 1.78 along c and 1.43 along a, with a root mean square of 1.81.", "The resistivity times λ is 21.3 × 10⁻¹⁶ Ω m² along b, 29.6 along c and 38.2 along a, with a harmonic mean of 28.1.", "The mean plasma frequency is 1.45 eV for the majority spin and 1.09 eV for the minority spin, which add in squares. In these sums the two spins have 0.47 and 0.58 states per eV and atom, with root-mean-square velocities of 2.03 and 1.38 × 10⁵ m/s. With one relaxation time, the current's spin polarisation is 27%, in favour of the majority spin."]}, "run_times": {"this_property": ["r²SCAN single point with band energies, 23 runs (16 atoms, 600 k-points, spin-polarised): from 2.0 min (bands at 40 k-points) to 5.2 min (bands at 513 k-points) on 16 vCPUs, summing to 84 min.", "BoltzTraP2, band interpolation and Boltzmann transport, 5 runs (16 atoms): from 5 s (28 bands, 40 irreducible k-points) to 30 s (29 bands, 1,688 irreducible k-points) on 4 vCPUs (AMD EPYC), summing to 60 s.", "BoltzTraP2, band interpolation and Boltzmann transport (16 atoms, 29 bands, 4,617 irreducible k-points): 2.4 min on 32 vCPUs (AMD EPYC).", "Together these used 24 vCPU-hours."]}}